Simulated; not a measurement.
{"formula": "PtTiF6", "space_group": "C2/m", "property": "effective masses", "method": {"name": "r²SCAN+rVV10 without spin–orbit coupling or phonons, as the bare bands' conductivity masses, averaged over each edge's carriers at 300 K", "program": "The DFT code and BoltzTraP2 26.3.1"}, "notes": ["The layers lie in the bc plane.", "A carrier's mass is the harmonic mean over directions.", "The distance to the next band is the least at one k-point, among the states within 0.1 eV of the edge.", "Spin–orbit coupling on its heavy atoms can change the masses markedly.", "Values are capped at 50 mₑ. A heavier mass is only rough, and the interpolation's noise can make it far too light.", "Coordinates of k are in the reciprocal axes of the conventional cell.", "The remaining notes are on the crystal's structure and ground state.", "In our tests on compounds of Rh, Ir, Pd, Pt or Au with oxygen or a halogen, the gap in r²SCAN+rVV10 was typically 30 to 50% narrower than HSE06's, which may itself be too wide.", "With spin–orbit coupling a gap in r²SCAN+rVV10 is usually too narrow, so it needn't be nearer the real one than the gap without."], "caution": "Some of these results are doubtful; see the notes after them.", "values": {"electron_mass_mₑ": 2.5, "electron_masses_by_direction_mₑ": {"along b": 1.5, "along c": 1.9, "normal to the bc plane": "over 50"}, "electron_mass_within_layers_mₑ": 1.6, "electron_density_of_states_mass_mₑ": 6.2, "effective_density_of_conduction_states_at_300_K_per_cm3": 3.8e+20, "conduction_bottom_at": "near k = (0, 0.5, 0.5)", "distance_to_the_next_conduction_band_eV": 0.35, "hole_mass_mₑ": 8.7, "hole_masses_by_direction_mₑ": {"at 10° from [101]": 3.9, "at 22° from c": 23, "along b": 23}, "hole_mass_within_layers_mₑ": 17, "hole_density_of_states_mass_mₑ": 11, "effective_density_of_valence_states_at_300_K_per_cm3": 8.8e+20, "valence_top_at": "zone-boundary point k = (0, 0, 0.5)", "distance_to_the_next_valence_band_eV": 0.22}, "structure": {"cell": {"a": 8.783, "b": 5.49, "c": 4.705, "beta": 109.68}, "sites": [["Pt", "2a", 0, 0, 0], ["Ti", "2d", 0, 0.5, 0.5], ["F", "4i", 0.3175, 0, 0.5903], ["F", "8j", 0.0895, 0.2514, 0.7993]], "relaxed_in": "r²SCAN+rVV10", "starting_structure": "a calculated one from the Alexandria database"}, "ground_state": {"method": "r²SCAN+rVV10", "program": "dft", "energy_above_hull_meV_per_atom": 94, "magnetic_order": "none"}, "notes_on_the_results": {"notes": ["Electrons, whose edge lies at a point near k = (0, 0.5, 0.5): 1.49 mₑ along b, 1.85 along c and 1700 normal to the bc plane, with a harmonic mean of 2.47. Within the layers the mass runs from 1.49 mₑ along b to 1.85 along c, with a harmonic mean of 1.65. Their density-of-states mass, with all bands and valleys, is 6.16 mₑ. At the edge's own wavevector, the next band lies 0.59 eV higher. Among the states within 0.1 eV of the edge, that vertical distance falls to about 0.35 eV.", "The remaining notes are on the crystal's structure and ground state.", "The crystal's relaxation began in space group P-1 with 8 atoms in the primitive cell, and ended within 0.03 Å of the higher symmetry of space group C2/m."], "on_the_method": {"known_error": "We have no test on bands as narrow as its holes', whose masses depend strongly on the functional, and whose real carriers often hop as small polarons."}}, "run_times": {"this_property": ["r²SCAN+rVV10 single point with band energies, 5 runs (8 atoms, 100 k-points): from 5 s to 7 s (both of those: bands at 320 k-points) on 16 vCPUs (AMD EPYC), summing to 32 s.", "BoltzTraP2, band interpolation and Boltzmann transport (8 atoms, 6 bands, 674 irreducible k-points): 18 s on 4 vCPUs (AMD EPYC).", "Together these used 9.7 vCPU-minutes."]}}